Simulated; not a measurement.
{"formula": "Ca2Cu(PO4)2", "space_group": "P-1", "property": "relaxed structure and formation energy", "method": {"name": "r²SCAN+U (U = 3 eV on Cu)", "program": "dft", "known_error": "On oxides, oxysalts and halides of mono- and divalent Cu in our tests, each left out of the fit of its elements' energies, it missed measured formation enthalpies by 0.02 eV per atom on average. Its competing phases and elements may have used any of our builds. Put on one zero, their energies agreed within 0.13 meV per atom in nine of ten, but about one magnetic run in fifty ended in another state."}, "notes": ["The hull is built from a list of measured and predicted phases of these elements, in the same method. Most of those were relaxed by a learned potential and then loosely by DFT, which in a few left the potential's cell as it was.", "The energies of the metals with a U, and of O₂, F₂ and Cl₂, each have a shift that is fitted to measured formation enthalpies.", "A label such as O1 counts that element's sites, in the structure's order.", "The formation energy is relative to fcc Ca, Cu's fitted energy, black P (measured enthalpies usually start from red P or else from white P, which lies higher) and O₂'s fitted energy.", "Our list of phases has no other structure of this formula, so none was compared.", "In our tests on ten oxides and oxychlorides of divalent Cu, the gap in r²SCAN with a U missed measured ones by 0.4 eV on average, and was from 1.0 too narrow to 0.4 too wide.", "r²SCAN+U can choose the wrong magnetic order, or give one to a crystal that really has none."], "caution": "Some of these results are doubtful; see the notes after them.", "structure": {"cell": {"a": 4.739, "b": 5.736, "c": 6.645, "alpha": 78.12, "beta": 87.47, "gamma": 72.16}, "sites": [["Ca", "2i", 0.3043, 0.3136, 0.3274], ["Cu", "1a", 0, 0, 0], ["P", "2i", 0.3767, 0.2829, 0.7956], ["O", "2i", 0.229, 0.5438, 0.6625], ["O", "2i", 0.2206, 0.2343, 1.0023], ["O", "2i", 0.3046, 0.7199, 0.157], ["O", "2i", 0.3717, 0.0866, 0.6717]], "relaxed_in": "r²SCAN+U (U = 3 eV on Cu)", "before_relaxation": {"source": "a calculated one from the Open Quantum Materials Database", "space_group": "P-1", "cell": {"a": 4.744, "b": 5.648, "c": 6.794, "alpha": 74.4, "beta": 85.84, "gamma": 70.77}, "sites": [["Ca", "2i", 0.3005, 0.2827, 0.3096], ["Cu", "1a", 0, 0, 0], ["P", "2i", 0.3757, 0.3141, 0.7877], ["O", "2i", 0.2225, 0.6001, 0.6743], ["O", "2i", 0.2237, 0.2322, 0.9943], ["O", "2i", 0.302, 0.7017, 0.1611], ["O", "2i", 0.3746, 0.1309, 0.6564]]}}, "values": {"formation_energy_eV_per_atom": -2.758, "energy_above_hull_meV_per_atom": 0, "band_gap_eV": 2.62, "gap_is_direct": false, "least_direct_gap_eV": 3.05, "density_g_per_cm3": 3.29, "volume_Å3_per_atom": 12.94, "magnetic_order": "ferromagnetic", "kind_of_order_is_decided_in_this_method": false, "net_moment_μB_per_formula_unit": 1.0, "dimensions_of_bonding": 3, "is_polar": false, "nearest_neighbours_Å": {"P–O": 1.53, "Cu–O": 1.94, "Ca–O": 2.34}, "neighbours": {"Ca": "7 O at 2.34 to 2.77 Å", "Cu": "6 O (4 at 1.94 and 2 at 2.80 Å) [CuO₄ square, angles 87 to 93°]", "P": "4 O (1 at 1.53, 1 at 1.54 and 2 at 1.55 Å)", "O1": "1 P at 1.54 Å and 3 Ca (1 at 2.41, 1 at 2.59 and 1 at 2.77 Å)", "O2 and O3": "1 P at 1.55 Å, 1 Cu at 1.94 Å (P–O–Cu 111 to 126°) and 1 Ca at 2.37 Å", "O4": "1 P at 1.53 Å, 2 Ca at 2.34 and 2.37 Å and 1 Cu at 2.80 Å"}, "shortest_distances_of_other_pairs_Å": {"Cu–P": 2.88, "Ca–P": 3.09, "Ca–Cu": 3.68, "Ca–Ca": 3.81}, "lowest_mixture_of_other_formulas": [{"formula": "Ca3Cu3(PO4)4", "space_group": "P2_1/c", "share_of_atoms": 0.667, "formation_energy_eV_per_atom": -2.52, "structure_is_from": "the Materials Project"}, {"formula": "Ca3(PO4)2", "space_group": "R3", "share_of_atoms": 0.333, "formation_energy_eV_per_atom": -3.229, "structure_is_from": "the Materials Project"}], "energy_above_that_mixture_meV_per_atom": -1}, "notes_on_the_results": {"notes": ["DFT reaches this structure both by itself and after a learned potential has taken the relaxation's first steps. No distortion of lower symmetry was looked for, except any that an order of spins or orbitals brings, so the crystal may be unstable against one.", "The lowest orders that were compared lie within 1 meV per magnetic atom of each other, so in this method the crystal would order only below about 10 K, if at all, unless other pairs of spins couple more strongly.", "Through its 7 O, Ca shares edges with 3 Ca and 2 P, and corners with 2 Ca, 4 Cu and 3 P. Through its 6 O, Cu shares edges with 2 P, and corners with 8 Ca and 2 P. Through its 4 O, P shares edges with 2 Ca and 1 Cu, and corners with 3 Ca and 1 Cu.", "The magnetic order is undecided, since the lowest states are too close to rank with confidence.", "Occupations of the d shells' natural orbitals, out of 1 for each spin, with U = 3 eV on Cu: Cu, majority 1.00 × 3, 0.99, 0.98 and minority 1.00 × 3, 0.98, 0.31.", "The electrons with a U may settle in several states, and this is the lowest that a search found in this cell.", "The band gap runs from the top of the valence bands at a point near k = (−0.33, 0.14, 0.25) in the majority spin to the bottom of the conduction bands at a point near k = (0.45, 0.42, −0.3) in the other. The least direct gap within one spin lies at the zone-boundary point k = (0.5, 0, −0.5). Here k is in the reciprocal axes of the conventional cell."]}, "run_times": {"relaxation_and_ground_state": ["The learned potential PET-MAD, first guess at the structure, which DFT may not use (13 atoms): 15 s on 4 vCPUs (AMD EPYC).", "r²SCAN+U single point, 12 runs (13 atoms): from 10 s (36 k-points, spin-polarised, light settings) to 20 s (60 k-points, spin-polarised) on 4 vCPUs (AMD EPYC), summing to 3.1 min.", "r²SCAN+U single point, 10 runs (spin-polarised): from 6 s (26 atoms, 30 k-points, light settings) to 32 s (26 atoms, 144 k-points) on 16 vCPUs (AMD EPYC), summing to 2.0 min.", "r²SCAN+U search for the lowest filling of the orbitals, 3 runs (13 atoms, 18 k-points, spin-polarised, light settings): 10 to 14 s each on 4 vCPUs (AMD EPYC), summing to 38 s.", "r²SCAN+U relaxation, 2 runs (13 atoms, spin-polarised): 17 s (48 k-points, 7 steps) and 18 s (60 k-points, 6 steps) on 16 vCPUs (AMD EPYC).", "r²SCAN+U single point with band energies, 2 runs (13 atoms, 288 k-points, spin-polarised): 23 s (bands at 67 k-points) and 30 s (bands at 218 k-points) on 16 vCPUs (AMD EPYC).", "Together these used 71 vCPU-minutes."]}}